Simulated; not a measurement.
{"formula": "LaCoRuSi2", "space_group": "I-4m2", "property": "band gap", "method": {"name": "HSE06, without phonons or spin–orbit coupling", "program": "dft", "known_error": "In our tests HSE06 closed several narrow gaps, of up to 0.3 eV, and an optical one of 0.75 eV. A zero can also be false where the real crystal has a lower symmetry."}, "notes": ["The remaining notes are on the crystal's structure and ground state.", "r²SCAN puts the magnetic metals Cr, Fe and Co too low in energy beside many of their compounds, so one that has been made can seem unstable, most of all where that element is among its competing phases."], "structure": {"cell": {"a": 4.083, "c": 10.191}, "sites": [["La", "2a", 0, 0, 0], ["Co", "2c", 0, 0.5, 0.25], ["Ru", "2d", 0, 0.5, 0.75], ["Si", "4e", 0, 0, 0.3607]], "relaxed_in": "r²SCAN", "starting_structure": "a calculated one from the Open Quantum Materials Database"}, "values": {"band_gap_eV": 0.0}, "ground_state": {"method": "r²SCAN", "program": "dft", "energy_above_hull_meV_per_atom": 13, "band_gap_eV": 0.0, "magnetic_order": "none"}, "run_times": {"this_property": ["HSE06 single point with band energies (5 atoms, 243 k-points, bands at 9 k-points): 3.0 min on 16 vCPUs (AMD EPYC)."]}}